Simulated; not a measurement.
{"formula": "KMoTeO6", "space_group": "P-31c", "property": "altermagnetism and spin splitting", "method": {"name": "r²SCAN", "program": "dft", "known_error": "Its classing of a given order agreed with a second analysis for all 137 antiferromagnets in our tests, so it is as sure as the calculated order and structure."}, "notes": ["These values belong to the calculated collinear order, which may well not be the real one, and another order would have others.", "The values leave out spin–orbit coupling.", "The remaining notes are on the crystal's structure and ground state.", "r²SCAN can choose the wrong magnetic order, or give one to a crystal that really has none."], "caution": "The crystal's structure or ground state is in some doubt; see the notes after the results.", "structure": {"cell": {"a": 5.306, "c": 11.668}, "sites": [["K", "2b", 0, 0, 0], ["Mo", "2c", "1/3", "2/3", 0.25], ["Te", "2d", "2/3", "1/3", 0.25], ["O", "12i", 0.0012, 0.4056, 0.6549]], "relaxed_in": "r²SCAN", "starting_structure": "a calculated one from the Alexandria database"}, "values": {"is_altermagnet": false, "largest_spin_moment_within_a_sphere_μB": 0.43}, "ground_state": {"method": "r²SCAN", "program": "dft", "energy_above_hull_meV_per_atom": 92, "magnetic_order": "antiferromagnetic", "kind_of_order_is_decided_in_this_method": false}, "notes_on_the_results": {"notes": ["In the calculated order, spins are opposed in 2/3 of the Mo–Mo pairs at 5.31 Å and in half at 6.59 Å. The real crystal's pattern can be another.", "It isn't an altermagnet, since a translation takes one spin's atoms to the other's, which makes the two spins' bands the same at every k-point. None of the orders that were searched is one.", "The remaining notes are on the crystal's structure and ground state.", "The magnetic order is undecided, since the states that were compared may fill their orbitals differently.", "In its magnetic order, a distortion shifts atoms by up to 0.02 Å, which is averaged out in the structure that is given.", "Without a U, the gap in r²SCAN of a compound with moments on an open d shell can be several times too narrow."]}}